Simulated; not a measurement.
{"material": "amorphous SiO₂/largely crystalline HfO₂ with an oxide layer of 50% Sm and 50% Sr", "family": "dipole layers between amorphous silica and largely crystalline hafnia", "design": {"dopant": "Sm", "codopant": "Sr", "share": 50}, "added_cations_1e14_per_cm2": {"Sm": 3.63, "Sr": 3.63}, "method": "Learned potentials made this structure. NEP89 quenched the two films, and PET-MAD relaxed them, and then, with every mass set to 25 u, melted the middle of the stack at 5000 K, held it at 3200 K for 4.5 ps, cooled it to 1400 K in 9 ps and then to 100 K, and relaxed it. r²SCAN in our DFT code at 500 eV (PAW, Γ point, dipole correction) then relaxed it for up to 12 steps, towards 0.12 eV/Å. Atoms tagged 0 stayed where the potentials put them, and those tagged 2 moved as one body. The undoped stacks' and crystalline oxides' values were calculated beforehand in our DFT code, with the same PAW files. A threshold shift is the vacuum step of a blank, which is the same stack with a layer of HfO₂, less this stack's. The learned potential is poor for open 4f shells, so it melted Y in place of Sm, and only the DFT relaxation tells the two apart. There Sm is trivalent, with its 4f electrons held in the core, so their levels are left out of the gap.", "check_against_measurements": "This method missed its check: for six elements, differences between mean shifts were 0.32 V off, where 0.25 was allowed and predicting no change gives 0.44. That supports a large change's direction, and not its size. The other quantities are unchecked. No measured shift was compared for Sm. Measured with Sr alone, in other stacks: the most negative of five caps of unknown dose (Kirsch et al., Applied Physics Letters, 2008), whose shifts were 0.25 to 0.6 V in size (Sivasubramani et al., VLSI Symposium 2007).", "limits": "There is no silicon channel, gate metal or fixed charge, and the layer was put at the interface by hand. The potentials have no explicit long-range electrostatics. PET-MAD's energies favour large dipoles more than r²SCAN's do, so it probably exaggerates differences between layers. The slab's free faces can set its gap. The melt's height is fixed by an assumed volume for each oxide, which the added thickness mostly repeats.", "note": "This is one small glass. Its step scatters from glass to glass by 0.6 to 1.2 V, depending on the layer, so only the mean of many is a prediction. A state's shares are as our DFT code divides it among the atoms, and another division would give other shares.", "caution": "Some of these results are doubtful; see the notes after them.", "zero_of_the_shifts": "The blank only adds HfO₂ to HfO₂, which should shift nothing, yet its vacuum step lies 0.26 ± 0.05 V from that of the stack with no layer, for an unknown cause. So the zero of these shifts is unsure by about that much, and those from the blank were mostly more negative than the measured ones.", "threshold_shift_of_all_cells_V": {"mean": -0.923, "standard_error": 0.067, "cells": 128, "mean_from_the_stack_with_no_layer": -0.659}, "r2SCAN": {"vacuum_step_hafnia_less_silica_eV": -0.747, "slab_gap_eV": 4.488, "highest_filled_state_shares": {"O": 0.95, "Si": 0.0, "Hf": 0.04, "Sm": 0.0, "Sr": 0.0}, "lowest_empty_state_shares": {"O": 0.64, "Si": 0.1, "Hf": 0.09, "Sm": 0.09, "Sr": 0.09}, "threshold_shift_V": -1.197, "largest_force_left_eV_per_angstrom": 0.16, "dopants": {"Sm": {"effective_coordination_number": 4.7, "oxygen_bond_angstrom": 2.286, "share_of_its_oxygens_on_Si": 0.67, "share_of_its_oxygens_on_Hf": 0.44}, "Sr": {"effective_coordination_number": 5.51, "oxygen_bond_angstrom": 2.571, "share_of_its_oxygens_on_Si": 0.88, "share_of_its_oxygens_on_Hf": 0.21}}, "Si_O_Si_bridges": 40, "oxygens_on_one_Si": 16, "O_O_bonds": 0}, "structure_from_the_learned_potentials": {"cell_angstrom": [10.5, 10.5, 29.0], "elements": "O O O O O Si Si O Si Si Si Si O O O O O O Si O O O Si O Si Si O Si Si O O O O O O Si O O O O Si O O O O Si Si Si O O O Si Si Si O O O O O O O Si O O O Si O O Si Si O O Hf Hf O Hf Hf O Hf O O O O O Hf O O O O Hf O O Hf Hf Hf Hf Hf O Hf O O Hf Hf O O O O O O O O Hf O O Hf O Hf O O O O O Hf O O Hf O O O O O Hf O O O O Hf O Hf O O O Hf O Sm O O O Sr O Sm Sr O O O Sr O Sr O O Sm Sm", "tags": "111000101010110100111100010011000101110011101011010100111101110001110000212121122211121111122121111122212111222222222221211111122122211121121222111111111111111111", "positions_angstrom": [[9.55, 9.924, 10.304], [1.617, 7.71, 9.973], [9.453, 8.047, 14.672], [3.056, 2.138, 5.141], [9.836, 2.84, 7.433], [6.588, 8.017, 8.39], [5.612, 9.485, 13.499], [6.633, 6.939, 7.186], [2.986, 8.196, 9.276], [5.746, 5.693, 6.698], [10.036, 4.64, 11.608], [9.728, 3.36, 5.879], [0.6, 1.849, 9.472], [5.544, 10.371, 16.595], [7.892, 8.933, 8.236], [0.634, 10.211, 14.566], [4.562, 0.267, 6.308], [6.863, 2.815, 7.373], [5.454, 7.741, 11.184], [8.727, 3.915, 11.111], [5.41, 2.772, 9.708], [6.493, 7.479, 9.912], [1.737, 2.535, 5.974], [1.404, 1.349, 7.05], [3.181, 6.99, 6.554], [0.348, 6.837, 9.452], [0.522, 5.616, 8.383], [4.098, 9.515, 7.175], [10.114, 10.256, 11.846], [1.966, 0.283, 16.567], [2.936, 9.624, 8.326], [5.341, 8.984, 8.064], [10.031, 4.957, 6.004], [0.196, 8.855, 12.502], [1.696, 6.51, 6.152], [1.33, 2.176, 10.85], [5.907, 9.165, 11.9], [1.621, 7.805, 14.712], [3.284, 7.019, 8.188], [5.412, 4.876, 8.059], [5.716, 1.947, 13.635], [0.898, 0.861, 11.757], [4.031, 8.126, 10.495], [1.871, 3.975, 6.743], [3.885, 1.508, 18.358], [6.883, 3.196, 5.779], [2.516, 6.555, 15.367], [0.51, 0.734, 15.883], [3.531, 8.483, 6.052], [4.375, 2.524, 14.291], [0.426, 2.668, 5.018], [0.328, 8.651, 14.167], [5.512, 3.273, 8.174], [0.095, 1.511, 8.006], [10.105, 8.031, 8.608], [4.047, 9.72, 13.879], [10.197, 6.112, 10.762], [6.318, 0.453, 13.905], [6.562, 4.777, 5.649], [5.373, 1.785, 11.99], [4.335, 4.186, 11.796], [9.31, 9.437, 8.768], [9.449, 0.382, 7.908], [4.343, 6.039, 5.973], [8.344, 2.953, 5.171], [4.452, 2.81, 11.073], [2.966, 2.106, 10.852], [6.844, 3.068, 13.952], [0.892, 5.282, 6.844], [4.426, 1.811, 5.932], [4.299, 2.592, 7.355], [5.72, 2.302, 5.084], [7.374, 1.824, 23.551], [0.378, 2.866, 19.892], [2.121, 0.68, 23.971], [0.31, 8.064, 19.811], [3.873, 1.831, 23.551], [5.644, 9.465, 20.254], [9.206, 0.28, 18.653], [2.118, 5.934, 23.979], [0.371, 3.084, 21.972], [9.121, 8.374, 23.92], [3.799, 4.517, 18.345], [0.377, 9.479, 18.444], [3.897, 2.961, 19.822], [5.626, 0.68, 23.974], [7.44, 6.637, 18.133], [5.378, 7.005, 19.458], [2.166, 1.79, 20.189], [7.347, 2.795, 19.89], [9.088, 1.7, 20.113], [0.369, 5.609, 22.164], [3.869, 7.084, 23.549], [2.116, 0.355, 18.733], [9.122, 9.742, 22.442], [5.724, 5.359, 18.225], [7.35, 8.036, 19.735], [5.639, 4.284, 20.225], [9.105, 5.447, 18.514], [0.223, 6.669, 18.278], [9.119, 5.932, 23.982], [0.37, 1.827, 23.552], [5.622, 9.745, 22.446], [5.643, 1.745, 20.09], [5.621, 5.936, 23.978], [2.119, 9.502, 20.353], [7.331, 4.094, 18.333], [2.057, 4.293, 20.268], [7.374, 0.359, 22.154], [5.62, 3.122, 23.926], [9.122, 3.119, 23.934], [2.12, 9.748, 22.442], [2.118, 8.375, 23.915], [0.37, 8.335, 21.962], [7.372, 7.081, 23.551], [0.37, 0.362, 22.156], [9.121, 4.491, 22.459], [7.38, 3.082, 21.973], [5.617, 8.376, 23.921], [3.757, 9.448, 18.345], [3.872, 8.336, 21.962], [0.357, 4.13, 18.303], [1.912, 5.408, 18.427], [2.272, 6.998, 19.658], [1.623, 5.543, 16.305], [5.639, 0.294, 18.529], [3.598, 7.224, 16.352], [7.376, 8.331, 21.964], [3.87, 5.608, 22.166], [0.697, 2.209, 15.21], [3.874, 0.362, 22.158], [5.621, 4.496, 22.456], [2.123, 3.121, 23.926], [7.507, 9.46, 18.335], [9.116, 4.253, 20.253], [7.369, 1.526, 18.123], [0.369, 7.083, 23.548], [9.044, 6.938, 20.057], [3.852, 8.218, 19.907], [9.12, 0.675, 23.972], [9.125, 9.456, 20.31], [7.373, 5.608, 22.165], [2.118, 4.494, 22.455], [3.873, 3.084, 21.969], [7.307, 3.298, 16.236], [9.994, 5.096, 13.174], [0.858, 3.603, 11.435], [8.993, 4.61, 16.354], [7.748, 1.861, 11.121], [6.366, 8.336, 14.317], [0.193, 4.343, 15.138], [8.189, 7.118, 12.874], [5.802, 4.812, 16.252], [0.426, 1.484, 18.412], [8.896, 0.406, 12.582], [7.744, 9.433, 15.847], [9.546, 0.459, 16.524], [2.54, 1.149, 13.645], [3.015, 5.621, 14.172], [5.68, 6.565, 12.249], [3.745, 9.364, 16.08], [4.925, 4.906, 13.746]]}, "structure_after_r2SCAN": {"cell_angstrom": [10.5, 10.5, 29.0], "elements": "O O O O O Si Si O Si Si Si Si O O O O O O Si O O O Si O Si Si O Si Si O O O O O O Si O O O O Si O O O O Si Si Si O O O Si Si Si O O O O O O O Si O O O Si O O Si Si O O Hf Hf O Hf Hf O Hf O O O O O Hf O O O O Hf O O Hf Hf Hf Hf Hf O Hf O O Hf Hf O O O O O O O O Hf O O Hf O Hf O O O O O Hf O O Hf O O O O O Hf O O O O Hf O Hf O O O Hf O Sm O O O Sr O Sm Sr O O O Sr O Sr O O Sm Sm", "tags": "111000101010110100111100010011000101110011101011010100111101110001110000212121122211121111122121111122212111222222222221211111122122211121121222111111111111111111", "positions_angstrom": [[9.853, 9.778, 10.182], [1.556, 7.729, 9.925], [9.493, 8.252, 14.667], [3.056, 2.138, 5.141], [9.836, 2.84, 7.433], [6.588, 8.017, 8.39], [5.488, 9.87, 13.41], [6.633, 6.939, 7.186], [2.943, 8.203, 9.261], [5.746, 5.693, 6.698], [9.801, 4.834, 11.482], [9.728, 3.36, 5.879], [0.572, 1.931, 9.446], [5.342, 10.965, 16.483], [7.892, 8.933, 8.236], [0.334, 10.615, 14.505], [4.562, 0.267, 6.308], [6.863, 2.815, 7.373], [5.426, 7.97, 11.163], [8.599, 3.961, 10.97], [5.29, 2.846, 9.72], [6.485, 7.597, 9.943], [1.737, 2.535, 5.974], [1.404, 1.349, 7.05], [3.181, 6.99, 6.554], [0.288, 6.901, 9.342], [0.522, 5.616, 8.383], [4.098, 9.515, 7.175], [10.12, 10.275, 11.734], [1.639, 0.883, 16.428], [2.936, 9.624, 8.326], [5.341, 8.984, 8.064], [10.031, 4.957, 6.004], [0.375, 9.054, 12.539], [1.696, 6.51, 6.152], [1.146, 2.4, 10.841], [5.794, 9.445, 11.822], [1.694, 8.399, 14.882], [3.284, 7.019, 8.188], [5.412, 4.876, 8.059], [5.492, 2.242, 13.661], [0.613, 1.141, 11.791], [3.972, 8.174, 10.491], [1.871, 3.975, 6.743], [3.567, 2.206, 18.198], [6.883, 3.196, 5.779], [2.495, 7.011, 15.413], [0.151, 1.221, 15.749], [3.531, 8.483, 6.052], [4.217, 2.79, 14.434], [0.426, 2.668, 5.018], [0.313, 9.007, 14.204], [5.512, 3.273, 8.174], [0.095, 1.511, 8.006], [10.151, 8.037, 8.349], [3.931, 10.222, 13.714], [9.963, 6.282, 10.596], [6.284, 0.807, 13.762], [6.562, 4.777, 5.649], [5.077, 2.039, 12.05], [4.19, 4.462, 11.681], [9.355, 9.415, 8.676], [9.449, 0.382, 7.908], [4.343, 6.039, 5.973], [8.344, 2.953, 5.171], [4.277, 3.045, 11.034], [2.776, 2.338, 10.893], [6.641, 3.385, 13.822], [0.892, 5.282, 6.844], [4.426, 1.811, 5.932], [4.299, 2.592, 7.355], [5.72, 2.302, 5.084], [7.025, 2.561, 23.413], [0.024, 3.557, 19.753], [1.772, 1.418, 23.832], [-0.032, 8.775, 19.679], [3.524, 2.568, 23.412], [5.291, 10.178, 20.129], [8.861, 0.986, 18.544], [1.769, 6.672, 23.84], [0.021, 3.821, 21.834], [8.772, 9.111, 23.782], [3.489, 5.206, 18.219], [0.033, 10.16, 18.302], [3.589, 3.67, 19.685], [5.276, 1.418, 23.836], [7.122, 7.418, 17.837], [5.058, 7.734, 19.25], [1.829, 2.515, 20.01], [6.982, 3.562, 19.771], [8.741, 2.436, 19.975], [0.019, 6.347, 22.025], [3.52, 7.822, 23.41], [1.791, 1.065, 18.574], [8.772, 10.479, 22.303], [5.342, 6.118, 17.904], [6.977, 8.736, 19.614], [5.288, 5.0, 20.122], [8.755, 6.148, 18.35], [-0.102, 7.355, 18.145], [8.77, 6.67, 23.843], [0.021, 2.564, 23.413], [5.273, 10.482, 22.307], [5.306, 2.455, 19.951], [5.272, 6.674, 23.839], [1.785, 10.229, 20.202], [6.933, 4.866, 18.202], [1.714, 5.012, 20.151], [7.024, 1.096, 22.015], [5.271, 3.86, 23.787], [8.773, 3.856, 23.795], [1.771, 10.485, 22.304], [1.768, 9.113, 23.776], [0.021, 9.073, 21.823], [7.022, 7.818, 23.412], [0.021, 1.1, 22.017], [8.771, 5.228, 22.32], [7.031, 3.819, 21.834], [5.268, 9.114, 23.782], [3.443, 10.151, 18.224], [3.522, 9.074, 21.824], [0.016, 4.828, 18.18], [1.587, 6.095, 18.379], [1.935, 7.724, 19.542], [1.461, 6.101, 16.272], [5.304, 0.986, 18.398], [3.622, 7.587, 16.446], [7.026, 9.068, 21.826], [3.521, 6.346, 22.027], [0.314, 2.673, 15.016], [3.525, 1.1, 22.02], [5.272, 5.234, 22.317], [1.774, 3.859, 23.787], [7.172, 10.177, 18.268], [8.759, 4.986, 20.103], [7.042, 2.248, 18.022], [0.02, 7.82, 23.409], [8.668, 7.657, 19.87], [3.522, 8.924, 19.791], [8.77, 1.413, 23.833], [8.81, 10.18, 20.186], [7.024, 6.346, 22.026], [1.769, 5.232, 22.316], [3.524, 3.821, 21.83], [7.057, 3.73, 16.17], [9.684, 5.416, 12.996], [0.682, 3.849, 11.375], [8.693, 5.21, 16.268], [7.561, 1.982, 11.543], [6.152, 8.741, 14.316], [-0.047, 4.901, 15.064], [8.214, 7.695, 12.69], [5.534, 5.348, 16.016], [0.072, 2.174, 18.252], [8.682, 0.014, 12.331], [7.615, 9.467, 15.982], [9.173, 0.978, 16.383], [2.305, 1.629, 13.656], [2.899, 6.148, 14.145], [5.746, 6.87, 12.272], [3.547, 9.844, 15.97], [4.853, 5.318, 13.677]]}, "notes_on_the_results": {"known_limit": "Where our DFT code holds a lanthanide's 4f shell in the core, it uses pslibrary's PAW files with an added f projector. That projector was set by agreement with VASP, so a repeat in VASP isn't wholly independent. "}, "run_times": ["melt and quench of 2 cells with the learned potential PET-MAD, 64 runs (162 atoms): 2,085 to 5,682 s each on 4 vCPUs (AMD EPYC, Intel Xeon).", "r²SCAN relaxation in our DFT code, 128 runs (162 atoms): 158 to 825 s each on 16 vCPUs (AMD EPYC, Intel Xeon).", "HSE06 single point in our DFT code, 4 runs (162 atoms): 717 to 1,024 s each on 16 vCPUs (Intel Xeon)."]}